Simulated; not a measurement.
{"formula": "LiCaUN3", "space_group": "P2_1/m", "property": "band gap", "method": {"name": "HSE06, without phonons or spin–orbit coupling, but for the values that name the coupling", "program": "dft", "known_error": "In our three tests on gaps that end in an empty f level, HSE06 without spin–orbit coupling lay 0 to 1.1 eV above the measured optical gap."}, "notes": ["HSE06's band edges were sought on its k-mesh, at points where the ground state's bands lie at or near their edges, and where its own levels pointed to a narrower gap. So a place that symmetry doesn't fix is usually taken from those bands, and is only rough.", "The change that spin–orbit coupling makes to the gap is from HSE06 made self-consistent with it.", "Coordinates of k are in the reciprocal axes of the conventional cell.", "The remaining notes are on the crystal's structure and ground state.", "In our tests against measurement, r²SCAN bound U₂N₃ too strongly, by 0.12 to 0.15 eV per atom, though it had UN's formation energy right."], "structure": {"cell": {"a": 5.972, "b": 3.587, "c": 8.322, "beta": 102.66}, "sites": [["Li", "2e", 0.1573, 0.25, 0.046], ["Ca", "2e", 0.8677, 0.25, 0.3087], ["U", "2e", 0.6271, 0.25, 0.6774], ["N", "2e", 0.2932, 0.25, 0.4998], ["N", "2e", 0.463, 0.25, 0.2112], ["N", "2e", 0.9483, 0.25, 0.8157]], "relaxed_in": "r²SCAN", "starting_structure": "a calculated one from the Alexandria database"}, "values": {"band_gap_eV": 2.69, "gap_type": "indirect", "valence_top_at": "near k = (0.2, 0, −0.03)", "conduction_bottom_at": "near k = (0.38, 0.37, −0.04)", "least_direct_gap_eV": 2.73, "least_direct_gap_at": "near k = (0.25, 0, −0.25)", "band_gap_with_spin_orbit_eV": 2.37, "least_direct_gap_with_spin_orbit_eV": 2.44}, "ground_state": {"method": "r²SCAN", "program": "dft", "energy_above_hull_meV_per_atom": 73, "band_gap_eV": 1.42, "band_gap_with_spin_orbit_eV": 1.09, "magnetic_order": "none"}, "run_times": {"this_property": ["HSE06 single point with band energies, 2 runs (12 atoms): 55 s (30 k-points, bands at 4 k-points) and 3.4 min (96 k-points, bands at 7 k-points) on 16 vCPUs (Intel Xeon).", "HSE06+SOC single point with band energies (12 atoms, 30 k-points, bands at 4 k-points): 3.8 min on 16 vCPUs (Intel Xeon).", "Together these used 2.2 vCPU-hours."]}}